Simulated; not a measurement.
{"fragment": "cyclo[C(CH(CH3)2)CHCHC(CH2)CHCH]", "formula": "C10H13", "face": "Ru(0001)", "about": "Part of a network of reactions for the thermal atomic layer deposition of Ru on itself. The slab was cut from the crystal at rev-vdW-DF2's lattice (a = 2.711, c = 4.276 Å), and is 6.4 Å thick, with its lowest 50% of atoms held. In rev-vdW-DF2's tests of this slab with Cl, CO and an adatom, a finer k-mesh than the energies' moved an energy of adsorption by up to 0.01 eV (0.5%), a wider cell (where the site was the same) by 0.01 eV (0.6%), and more held layers by 0.07 eV (3.3%), where the percentages are of those energies' mean size.", "method": "Plane-wave PAW DFT. rev-vdW-DF2 made the structures and vibrations, from starts that learned potentials proposed, and r²SCAN+rVV10, optB88-vdW and RPBE are single points on those structures. optB88-vdW is close kin to rev-vdW-DF2, so their agreement shows little, and RPBE has no dispersion, so it binds large fragments too weakly. A star marks what is adsorbed. Each fragment is alone in its cell on a clean face, where a film that grows is crowded and rough. Energies are electronic, with no zero-point energy unless they say so. The slab is Ru100, with its lowest 50 atoms held, in a cell of 1.59 nm² by 25 Å, with a dipole correction. Its k-mesh is 2×2 shifted for structures and 3×3 shifted for energies, which are extrapolated from a Gaussian smearing of 0.2 eV. Each energy had a search for lower electronic states. rev-vdW-DF2's also tested for a magnet, and the other methods have spin only where it found one. Free molecules and solids were relaxed in rev-vdW-DF2 too, in cells and meshes of their own, and each method has one cutoff for them and the slab. Atoms count as bonded within 1.22 times the sum of their covalent radii plus 0.1 Å, and hollows of different stacking aren't told apart. Wavenumbers are with the slab held still, so by the reduced mass the stretch of a bond to one of its atoms is too low, by up to about half where that atom is much the lighter.", "search": "The learned potential PET-MAD relaxed 112 starts, which were made by docking it at random sites. It then tried 96 changes to the lowest. Another learned potential relaxed 144 more starts. DFT relaxed 4 of the proposed structures.", "known_errors": ["Against 9 binding energies of H, O and small molecules on Ru, Rh and Ir, derived from measurements, the mean absolute error was 0.33 eV (29% of the mean size) in rev-vdW-DF2, 0.49 (43%) in r²SCAN+rVV10, 0.33 (29%) in optB88-vdW and 0.29 (25%) in RPBE. In rev-vdW-DF2, all of them were too strong. RPBE's error is mostly that of NH₃ and two alkanes, which it binds too weakly or not at all. In rev-vdW-DF2, 7 differences between them of over 0.2 eV (0.61 on average) were 25% off, and 100% had the right sign. So rev-vdW-DF2 missed our pass mark (0.2 eV and 25%, with differences under 50% off and 85% right in sign). Trends between faces are barely tested. No measured case had a halogen, a precursor or a large ligand, or was on Mo or a compound.", "A random 75 early fragments were searched again, about three times as hard and from another seed. In rev-vdW-DF2 that found a state over 0.1 eV lower (3% of a mean formation energy) in 6 of them, by at most 0.8 eV. The larger ones among them had had about 50 to 65 starts on PET-MAD, where later ones have 112."], "first_starts_that_became_something_else_on_PET-MAD": {"cyclo[C(CH(CH3)2)CHCC(CH2)CHCH]* + H*": 4, "cyclo[C(CH(CH3)2)CCHC(CH2)CHCH]* + H*": 3, "[CH3][CH]([CH3])[C]1[CH][CH][C]2[CH2][CH]2[CH]1*": 1}, "formation_energy_eV": {"reaction": "10 CH4(g) → cyclo[C(CH(CH3)2)CHCHC(CH2)CHCH]* + 13.5 H2(g)", "rev-vdW-DF2": 5.91, "r²SCAN+rVV10": 6.7, "optB88-vdW": 6.05, "RPBE": 9.84, "range": "3.93 eV, 55% of their mean size (0.79 eV without RPBE)", "signs": "agree"}, "in_rev-vdW-DF2": {"bonded": "C to 1 Ru (×5)", "bonds_to_the_slab_Å": {"C1–Ru(s)": [2.19], "C5–Ru(s)": [2.14], "C7–Ru(s)": [2.5], "C9–Ru(s)": [2.17], "C22–Ru(s)": [2.15]}, "own_bonds_Å": {"C1–C4": 1.45, "C4–C5": 1.45, "C5–C7": 1.45, "C7–C9": 1.45, "C9–C10": 1.53, "C10–C12": 1.52, "C10–C16": 1.54, "C9–C20": 1.44, "C4–C22": 1.45, "C20–C22": 1.45}, "bader_charge_e": -0.46, "bader_charges_e": {"C1": -0.15, "C4": -0.05, "C5": -0.12, "C7": -0.14, "C9": -0.09, "C10": 0.08, "C12": 0.02, "C16": 0.02, "C20": -0.12, "C22": -0.12}, "work_function_eV": {"clean": 5.29, "with_it": 4.38}, "d_band_centre_of_the_bonded_atoms_when_clean_eV": -1.46, "largest_move_of_a_slab_atom_Å": 0.07, "wavenumbers_cm-1": "50 66 101 110 128 181 196 212 244 288 320 332 345 373 430 446 489 505 563 587 651 679 684 745 763 784 834 850 866 897 904 930 947 960 1003 1036 1075 1095 1104 1152 1195 1220 1261 1268 1299 1323 1335 1358 1367 1371 1387 1409 1424 1434 1443 1445 2732 2796 2925 2937 2956 2988 2988 3003 3016 3021 3038 3042 3063", "poses_and_their_eV_above_it_on_the_structures_mesh": [["C to 1 Ru (×5)", 0.0], ["C to 1 Ru (×6)", 0.01], ["C to 1 Ru (×6)", 0.08]], "structure_Å": "C1 0.00 0.00 2.25; H2 0.84 -0.58 2.64; H3 -0.05 1.02 2.65; C4 -1.26 -0.70 2.15; C5 -2.52 0.04 2.14; H6 -2.52 1.05 2.55; C7 -3.77 -0.68 2.05; H8 -4.67 -0.11 2.32; C9 -3.85 -2.12 2.22; C10 -5.03 -2.65 3.05; H11 -5.96 -2.28 2.56; C12 -5.11 -4.17 3.13; H13 -5.04 -4.68 2.14; H14 -4.29 -4.60 3.73; H15 -6.06 -4.49 3.58; C16 -4.97 -2.07 4.47; H17 -4.04 -2.38 4.98; H18 -5.00 -0.97 4.46; H19 -5.82 -2.43 5.06; C20 -2.60 -2.82 2.14; H21 -2.59 -3.88 2.43; C22 -1.32 -2.15 2.15; H23 -0.46 -2.69 2.57; Ru(s) 0.16 0.10 0.06; Ru(s) -2.59 0.13 0.00; Ru(s) -3.95 -2.28 0.06; Ru(s) -1.20 -2.29 0.01"}, "run_times": ["a search for a fragment's poses with the learned potential PET-MAD (123 atoms): 815 s on 16 vCPUs (AMD EPYC).", "relaxations with a learned potential, and not DFT (123 atoms): 34 s on one shared H100.", "rev-vdW-DF2 relaxation of a slab, 5 runs (100 to 123 atoms): 82 to 518 s each on 16 vCPUs (AMD EPYC).", "rev-vdW-DF2 single point on a slab, with a search for lower electronic states, 4 runs (100 to 123 atoms): 47 to 1,108 s each on 16 vCPUs (AMD EPYC).", "r²SCAN+rVV10 single point on a slab, with a search for lower electronic states, 2 runs (100 to 123 atoms): 266 to 379 s each on 16 vCPUs (AMD EPYC).", "optB88-vdW single point on a slab, with a search for lower electronic states, 2 runs (100 to 123 atoms): 78 to 116 s each on 16 vCPUs (AMD EPYC).", "RPBE single point on a slab, with a search for lower electronic states, 2 runs (100 to 123 atoms): 54 to 96 s each on 16 vCPUs (AMD EPYC).", "rev-vdW-DF2 force constants of an adsorbate by finite differences in the DFT code, 4 runs (123 atoms): 1,316 to 2,052 s each on 16 vCPUs (AMD EPYC)."]}